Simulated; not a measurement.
{"formula": "LiAcO(TeO3)", "space_group": "P2_1/m", "property": "band gap", "method": {"name": "HSE06, without phonons or spin–orbit coupling, but for the values that name the coupling", "program": "dft", "known_error": "In our tests on crystals other than halides to which it gave 4 to 6 eV, HSE06 missed 14 measured band gaps by 0.4 eV on average, nearly always too narrow, and 28 edges of absorption by as much, either way."}, "notes": ["HSE06's band edges were sought on its k-mesh, at points where the ground state's bands lie at or near their edges, and where its own levels pointed to a narrower gap. So a place that symmetry doesn't fix is usually taken from those bands, and is only rough.", "The change that spin–orbit coupling makes to the gap is from HSE06 made self-consistent with it.", "Coordinates of k are in the reciprocal axes of the conventional cell."], "structure": {"cell": {"a": 5.731, "b": 5.69, "c": 7.195, "beta": 112.52}, "sites": [["Li", "2e", 0.1287, 0.25, 0.221], ["Ac", "2e", 0.7402, 0.25, 0.4717], ["Te", "2e", 0.5046, 0.25, 0.862], ["O", "2e", 0.1896, 0.25, 0.5353], ["O", "2e", 0.7738, 0.25, 0.1262], ["O", "4f", 0.3557, 0.5102, 0.2463]], "relaxed_in": "r²SCAN", "starting_structure": "a calculated one from the Alexandria database"}, "values": {"band_gap_eV": 4.05, "gap_type": "indirect", "valence_top_at": "near k = (0.41, 0.28, 0.1)", "conduction_bottom_at": "near k = (0.43, 0.03, −0.39)", "least_direct_gap_eV": 4.12, "least_direct_gap_at": "near k = (0, 0.33, 0.5)", "band_gap_with_spin_orbit_eV": 4.04, "least_direct_gap_with_spin_orbit_eV": 4.1}, "ground_state": {"method": "r²SCAN", "program": "dft", "energy_above_hull_meV_per_atom": 64, "band_gap_eV": 3.25, "band_gap_with_spin_orbit_eV": 3.24, "magnetic_order": "none"}, "run_times": {"this_property": ["HSE06 single point with band energies, 2 runs (14 atoms): 20 s (3×3×3 k-mesh, bands at 3 k-points) and 43 s (24 k-points, bands at 9 k-points) on 16 vCPUs.", "HSE06+SOC single point with band energies (14 atoms, 3×3×3 k-mesh, bands at 3 k-points): 8.4 min on 32 vCPUs (Intel Xeon).", "Together these used 4.8 vCPU-hours."]}}